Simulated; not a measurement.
{"formula": "BeTe", "space_group": "P6_3mc", "property": "point defect", "of": {"defect": "Mg on Be's site"}, "method": {"name": "DD-RSH-CAM supercell at one k-point, with the atoms held where r²SCAN left them after a search in PBEsol, and corrected for its size", "program": "VASP 6.6.1, with our DFT code for the band gap and the permittivities, and pydefect 0.10.1 for the correction"}, "notes": ["Charges from +2 to −2 were calculated, in a supercell of 48 atoms whose images lie 10.3 Å apart. There, at one mean-value k-point, away from Γ, VASP relaxed 17 defect structures with PBEsol, and then, with r²SCAN, the best at each charge that the defect held. A relaxation stops, often at its first step in the second functional, once it is predicted to gain under 4 meV more in the first or 8 meV in the second, and that gain is counted. One that runs out of steps may have up to 50 meV left. The size correction (after Kumagai and Oba) uses a static permittivity of 7.9 to 8.3 by axis.", "An electron that might trap itself beside it wasn't sought. This Mg has its usual valence at a charge of 0, so at −2 the last electrons may be trapped on the host's atoms beside it. Only the nearest neighbours are listed, so longer bonds may be left out.", "The remaining notes are on the crystal's structure and ground state.", "The gap in r²SCAN is typically 20 to 30% too narrow, by our tests.", "With spin–orbit coupling a gap in r²SCAN is usually too narrow, so it needn't be nearer the real one than the gap without."], "caution": "Some of these results are doubtful; see the notes after them.", "values": {"host_band_gap_eV": 3.15, "stable_charges": [0, -2], "transition_levels": [{"charges": "0/-2", "above_valence_band_eV": 2.94, "below_conduction_band_eV": 0.22}]}, "structure": {"cell": {"a": 3.987, "c": 6.582}, "sites": [["Be", "2b", "1/3", "2/3", 0], ["Te", "2b", "1/3", "2/3", 0.3736]], "relaxed_in": "r²SCAN", "starting_structure": "a calculated one from the Materials Project"}, "ground_state": {"method": "r²SCAN", "program": "our DFT code", "energy_above_hull_meV_per_atom": 6, "magnetic_order": "none"}, "notes_on_the_results": {"notes": ["VASP then ran DD-RSH-CAM on three of the defect's structures and on the perfect cell, with the atoms held. Those are the states that were stable in r²SCAN or might become so, and the hybrid hasn't tested any other charge. The valence-band top is the perfect cell's highest level, moved by r²SCAN's step from its k-point to the true top, and the gap of 3.2 eV is DD-RSH-CAM's by our DFT code. These values leave out spin–orbit coupling, which narrows the ground state's gap by 0.29 eV. DD-RSH-CAM's share of exact exchange falls from 100% at short range to 15% at long range, which is the inverse of the crystal's electronic permittivity, and is half way between at 0.4 Å.", "As the Fermi level rises through the gap, the defect's charge goes from 0 to −2. (0/−2) lies 2.94 eV above the valence-band top and 0.22 eV below the conduction-band bottom. It takes more than one electron at once (negative U), and there the charge −1 lies 0.72 eV higher. No positive state was found to be stable in the gap.", "Counting from the valence-band top, the study from r²SCAN's energies, in HSE06's gap of 2.9 eV, has (0/−2) at 2.79 eV. That puts (0/−2) 0.13 eV below HSE06's conduction-band bottom.", "At a charge of 0, it has 4 Te at 2.68 Å, where Be had 4 Te at 2.45 Å. At a charge of −2, it has 2 Be at 2.62 to 2.65 Å and 4 Te at 2.68 to 2.84 Å, where Be had 4 Te at 2.45 Å, and lies 0.4 Å off the site, and 2 Be atoms have moved 1.2 Å towards the defect's site.", "That near the conduction-band bottom, and at so high a charge, (0/−2) may not lie in the gap at all, given the error of the correction for the cell's size.", "The remaining notes are on the crystal's structure and ground state.", "The crystal lies 6 meV per atom above another structure of this formula, one from the Materials Project in space group F-43m."], "on_the_method": {"known_error": "This sort of defect wasn't checked systematically, but donors' levels deeper than 0.1 eV were 0.4 eV from measured ones on average, and anion vacancies' 0.2 eV."}}, "run_times": {"this_property": ["Our DFT code, r²SCAN DFPT permittivity and Born charges with their ground state (4 atoms, 144 k-points, 600-point k-mesh for the density and further k-points of its own for the field's response): 29 s on 4 vCPUs (AMD EPYC).", "Our DFT code, RPA@r²SCAN dielectric matrix at one q-point with its ground state (4 atoms, 2×2×2 k-mesh, 813 empty bands, 150 eV screening cutoff): 6 s on 4 vCPUs (AMD EPYC).", "Our DFT code, DD-RSH-CAM single point (4 atoms, 144 k-points): 14 s on 16 vCPUs (AMD EPYC).", "Our DFT code, r²SCAN single point (4 atoms, 144 k-points): 3 s on 4 vCPUs (AMD EPYC).", "Our DFT code, HSE06 single point (4 atoms, 144 k-points): 9 s on 16 vCPUs (AMD EPYC).", "Our DFT code, r²SCAN single point with band energies (4 atoms, 320 k-points, bands at 4 k-points): 8 s on 4 vCPUs (AMD EPYC).", "Our DFT code, r²SCAN DFPT Γ-point phonons, permittivity and Born charges with their ground state (4 atoms, 144 k-points, 600-point k-mesh for the density and further k-points of its own for the field's response): 31 s on 4 vCPUs (AMD EPYC).", "pydefect, finite-size charge corrections, 17 runs: 2 to 3 s each on 4 vCPUs (AMD EPYC), summing to 40 s.", "Its runs, timed or not, include those on the perfect crystal, and the semilocal search for the defect's structures."]}}